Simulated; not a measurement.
{"formula": "Cu2SnO3", "space_group": "Imm2", "property": "electric field gradients and quadrupole couplings", "method": {"name": "r²SCAN", "program": "dft", "known_error": "In our tests on 74 crystals, 83 quadrupole couplings of various elements lay typically 10% from the measured ones, and within 25% four times in five, though small ones can be far off."}, "notes": ["The gradients are for atoms at rest. Vzz is the tensor's principal value of largest size. A coupling is the size of eQVzz/h, for the isotope's tabulated quadrupole moment Q (Stone, IAEA, INDC(NDS)-0833, 2021). A site's number counts its element's sites in the structure's order.", "Spin–orbit coupling is left out, which can move the gradients at and beside Sn. In our tests it moved some heavy elements' by next to nothing, and Bi's in Bi₂Se₃ by over half.", "The remaining notes are on the crystal's structure and ground state.", "r²SCAN puts Cu's and Ag's filled d levels too high, so such a compound's gap is typically 0.8 to 1.5 eV too narrow, and can close."], "caution": "Some of these results are doubtful; see the notes after them.", "structure": {"cell": {"a": 3.398, "b": 11.093, "c": 4.128}, "sites": [["Cu", "4d", 0, 0.2908, 0], ["Sn", "2a", 0, 0, 0.0141], ["O", "2b", 0, 0.5, 0.2587], ["O", "4d", 0, 0.1489, 0.2837]], "relaxed_in": "r²SCAN", "starting_structure": "a guess, made by putting other elements into a known structure and scaling its cell"}, "values": {"sites": {"Cu": {"Vzz_1e21_V_per_m2": 8.58, "asymmetry": 0.05, "Vzz_axis": "at 88° to its shortest bond (to O)", "isotope": "63Cu", "quadrupole_coupling_size_MHz": 45.6, "highest_NQR_line_MHz": 22.8}, "Sn": {"Vzz_1e21_V_per_m2": 8.07, "asymmetry": 0.02}, "O1": {"Vzz_1e21_V_per_m2": 8.97, "asymmetry": 0.71, "isotope": "17O", "quadrupole_coupling_size_MHz": 5.55, "highest_NQR_line_MHz": 1.54}, "O2": {"Vzz_1e21_V_per_m2": 6.5, "asymmetry": 0.19, "isotope": "17O", "quadrupole_coupling_size_MHz": 4.02, "highest_NQR_line_MHz": 1.2}}}, "ground_state": {"method": "r²SCAN", "program": "dft", "energy_above_hull_meV_per_atom": 345, "magnetic_order": "none"}, "notes_on_the_results": {"notes": ["Among the atoms of Cu, Vzz lies along 2 different directions.", "By Löwdin's projections, Cu's d orbitals hold 9.73 electrons, and dxy + dx²−y² − (dxz + dyz)/2 − dz² is −0.04, with z along the axis of Vzz. These counts move charge from anions to cations, so they compare only between sites with like neighbours, and to about 0.03 electron. A positive imbalance makes Vzz more positive, but uneven p orbitals, which aren't counted, often outweigh it.", "At Sn, O1 and O2, a coarser mesh of k-points may change the gradient by up to a quarter, or by 0.04 × 10²¹ V/m² where it is small.", "The remaining notes are on the crystal's structure and ground state.", "The crystal's relaxation moved far from the starting structure.", "Another structure of this formula, one built by analogy in space group P6_322, lies 225 meV per atom below the crystal."]}, "run_times": {"this_property": ["r²SCAN single point with electric field gradients (6 atoms, 5,400 k-points): 23 s on 16 vCPUs (AMD EPYC).", "r²SCAN single point with electric field gradients (6 atoms, 2,560 k-points): 35 s on 4 vCPUs (AMD EPYC).", "r²SCAN single point (6 atoms, 1,125 k-points): 18 s on 4 vCPUs (AMD EPYC).", "Together these used 9.7 vCPU-minutes."]}}